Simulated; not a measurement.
{"formula": "Ba4IrSn", "space_group": "C2/c", "property": "Mössbauer parameters", "of": {"nucleus": "119Sn"}, "method": {"name": "r²SCAN", "program": "dft", "known_error": "In our tests its isomer shifts missed 27 measured ones by 0.12 mm/s on average, and its splittings were typically a quarter off, and too large for tin(II)."}, "notes": ["The parameters are for atoms at rest. Velocities are for the γ ray of 23.87 keV. The splitting has the sign of eQVzz, for the excited level's tabulated quadrupole moment Q of −132 mb (Stone, IAEA, INDC(NDS)-0833, 2021).", "The hyperfine field rests on the calculated magnetic order, leaves out its orbital and dipolar parts, and isn't given as a value. At Sb in Pd₂MnSb it was 15% too large (Phys. Rev. C 13, OSTI 7362589).", "The isomer shift is against CaSnO₃ or SnO₂, from the density at the nucleus by a straight line that is fitted to the measured shifts of 27 sites. How well it ranks similar crystals hasn't been tested.", "Spin–orbit coupling is left out, which can move the gradients at and beside Ir and Sn. In our tests it moved some heavy elements' by next to nothing, and Bi's in Bi₂Se₃ by over half.", "The gradients are those of the magnetic state, whose order, uneven filling of the orbitals or slight distortion can give a site a gradient or an asymmetry that the structure's symmetry forbids."], "caution": "The crystal's structure or ground state is in some doubt; see the notes after the results.", "structure": {"cell": {"a": 10.174, "b": 14.986, "c": 7.136, "beta": 118.29}, "sites": [["Ba", "8f", 0.1121, 0.1653, 0.0745], ["Ba", "8f", 0.2147, 0.4333, 0.3186], ["Ir", "4e", 0, 0.9981, 0.25], ["Sn", "4e", 0, 0.633, 0.25]], "relaxed_in": "r²SCAN", "starting_structure": "a calculated one from the Alexandria database"}, "values": {"sites": {"Sn": {"isomer_shift_mm_per_s": 1.99, "quadrupole_splitting_mm_per_s": -0.91, "Vzz_1e21_V_per_m2": 10.7, "asymmetry": 0.37, "Vzz_axis": "at 65° to its shortest bond (to Ba)", "contact_hyperfine_field_T": null}}}, "ground_state": {"method": "r²SCAN", "program": "dft", "energy_above_hull_meV_per_atom": 88, "magnetic_order": "ferromagnetic", "kind_of_order_is_decided_in_this_method": false}, "notes_on_the_results": {"notes": ["At Sn the calculation gives a contact hyperfine field of +9.2 T, counted as positive along the crystal's net spin moment.", "By Löwdin's projections, Sn's valence shell holds 1.40 s and 3.14 p electrons, of which the p orbital along the axis of Vzz holds 1.02 electrons, and the two across it 1.06 each on average. These counts move charge from anions to cations, so they compare only between sites with like neighbours, and to about 0.03 electron. In our tests an imbalance of under 0.2 electron followed the gradient poorly. In a few test crystals an s electron was worth about +3.6 mm/s of shift, and a p electron −0.4.", "The remaining notes are on the crystal's structure and ground state.", "The crystal's relaxation moved far from the starting structure.", "The magnetic order is undecided, since a rougher run with opposed spins, which are slight within the atomic spheres, ended near or below parallel spins and wasn't followed up. DFT often gives a metal weak moments that the real one lacks, so this one's may not be real."]}, "run_times": {"this_property": ["r²SCAN single point with electric field gradients, 2 runs (12 atoms, spin-polarised): 97 s (192 k-points) and 3.5 min (441 k-points) on 16 vCPUs (Intel Xeon).", "r²SCAN single point (12 atoms, 192 k-points, spin-polarised): 2.2 min on 16 vCPUs (Intel Xeon).", "Together these used 1.9 vCPU-hours."]}}